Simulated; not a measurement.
{"material": "amorphous SiO₂/largely crystalline HfO₂ with an oxide layer of 50% B and 50% Zr", "family": "dipole layers between amorphous silica and largely crystalline hafnia", "design": {"dopant": "B", "codopant": "Zr", "share": 50}, "added_cations_1e14_per_cm2": {"B": 3.63, "Zr": 3.63}, "method": "Learned potentials made this structure. NEP89 quenched the two films, and PET-MAD relaxed them, and then, with every mass set to 25 u, melted the middle of the stack at 5000 K, held it at 3200 K for 4.5 ps, cooled it to 1400 K in 9 ps and then to 100 K, and relaxed it. r²SCAN at 500 eV (PAW, Γ point, dipole correction) then relaxed it for up to 12 steps, towards 0.12 eV/Å. Atoms tagged 0 stayed where the potentials put them, and those tagged 2 moved as one body. The undoped stacks' and crystalline oxides' values were calculated beforehand in the DFT code, with the same PAW files. A threshold shift is the vacuum step of a blank, which is the same stack with a layer of HfO₂, less this stack's.", "check_against_measurements": "This method missed its check: for six elements, differences between mean shifts were 0.32 V off, where 0.25 was allowed and predicting no change gives 0.44. That supports a large change's direction, and not its size. The other quantities are unchecked. No measured shift was compared for B. No measured shift was compared for Zr.", "limits": "There is no silicon channel, gate metal or fixed charge, and the layer was put at the interface by hand. The potentials have no explicit long-range electrostatics. PET-MAD's energies favour large dipoles more than r²SCAN's do, so it probably exaggerates differences between layers. The slab's free faces can set its gap. The melt's height is fixed by an assumed volume for each oxide, which the added thickness mostly repeats.", "note": "This is one small glass. Its step scatters from glass to glass by 0.6 to 1.2 V, depending on the layer, so only the mean of many is a prediction. A state's shares are as the DFT code divides it among the atoms, and another division would give other shares.", "zero_of_the_shifts": "The blank only adds HfO₂ to HfO₂, which should shift nothing, yet its vacuum step lies 0.26 ± 0.05 V from that of the stack with no layer, for an unknown cause. So the zero of these shifts is unsure by about that much, and those from the blank were mostly more negative than the measured ones. This layer's mean shift is negative from the blank and positive from the stack with no layer, so the calculation doesn't show which way it moves a threshold.", "threshold_shift_of_all_cells_V": {"mean": -0.126, "standard_error": 0.064, "cells": 127, "mean_from_the_stack_with_no_layer": 0.138}, "r2SCAN": {"vacuum_step_hafnia_less_silica_eV": -1.636, "slab_gap_eV": 4.57, "highest_filled_state_shares": {"Si": 0.0, "O": 0.95, "Hf": 0.04, "B": 0.0, "Zr": 0.0}, "lowest_empty_state_shares": {"Si": 0.0, "O": 0.4, "Hf": 0.57, "B": 0.0, "Zr": 0.02}, "threshold_shift_V": -0.205, "largest_force_left_eV_per_angstrom": 0.096, "dopants": {"B": {"effective_coordination_number": 2.98, "oxygen_bond_angstrom": 1.37, "share_of_its_oxygens_on_Si": 0.36, "share_of_its_oxygens_on_Hf": 0.27}, "Zr": {"effective_coordination_number": 4.43, "oxygen_bond_angstrom": 2.038, "share_of_its_oxygens_on_Si": 0.41, "share_of_its_oxygens_on_Hf": 0.29}}, "Si_O_Si_bridges": 42, "oxygens_on_one_Si": 12, "O_O_bonds": 0}, "structure_from_the_learned_potentials": {"cell_angstrom": [10.5, 10.5, 29.0], "elements": "Si O O O O Si Si O O O Si O Si O O Si Si O Si Si O O O O O O O Si O O Si O O O O O O O Si O Si Si O O Si O Si O O O O Si O O O O Si O O O Si O O Si O O Si O O Si Si Si O O O O Hf O O Hf Hf O O O O O Hf O O O O O Hf O O O Hf O O O O O O Hf O O Hf Hf Hf O O O O O Hf O O Hf Hf Hf O O Hf O O Hf O O O O Hf Hf O O Hf O Hf O Hf Hf O Hf Hf O O B B O Zr Zr O O O O O O O B Zr B O O O O O Zr", "tags": "1111101001001000110101010100110100111100100110101001001000011110010110111121112112111211121211222122111121221212211111122222212121221122221222221111111111111111111111", "positions_angstrom": [[8.951, 1.231, 14.636], [6.916, 8.987, 12.325], [2.606, 8.464, 10.821], [9.512, 9.287, 12.404], [8.65, 4.382, 13.159], [1.683, 9.349, 5.951], [9.234, 6.69, 9.684], [3.358, 4.165, 8.547], [4.925, 0.256, 5.708], [8.472, 7.849, 10.504], [9.61, 0.079, 6.135], [5.833, 0.377, 8.175], [3.805, 4.55, 14.604], [0.012, 7.313, 8.827], [5.95, 8.423, 5.379], [5.747, 9.278, 8.445], [8.044, 1.865, 10.071], [3.486, 6.107, 15.148], [7.364, 8.308, 6.223], [4.823, 1.401, 10.873], [2.105, 6.207, 7.794], [0.471, 3.91, 12.172], [8.967, 1.576, 5.957], [9.5, 1.317, 13.117], [4.511, 8.769, 7.5], [5.298, 8.762, 9.889], [7.072, 8.589, 7.807], [4.584, 9.181, 5.906], [9.136, 0.725, 10.61], [4.878, 1.718, 12.472], [1.116, 0.447, 8.256], [3.572, 3.697, 15.998], [8.209, 4.13, 6.647], [3.106, 8.949, 5.228], [8.467, 6.977, 13.056], [2.898, 4.321, 13.239], [6.454, 1.488, 10.454], [3.748, 0.137, 10.912], [8.014, 2.541, 6.879], [8.266, 6.064, 8.548], [8.325, 8.236, 12.073], [0.682, 6.831, 7.423], [0.907, 7.991, 6.344], [1.142, 0.136, 12.028], [5.488, 8.58, 12.976], [1.533, 2.036, 8.241], [9.982, 0.274, 11.965], [8.243, 2.182, 8.451], [2.007, 5.144, 10.575], [2.145, 10.183, 7.263], [6.48, 2.259, 6.472], [2.242, 10.042, 10.947], [10.131, 0.107, 7.693], [10.202, 5.732, 6.767], [7.371, 1.466, 14.852], [7.892, 6.78, 6.054], [8.597, 5.654, 6.998], [3.987, 2.076, 7.281], [8.492, 9.428, 5.816], [9.598, 5.55, 10.771], [1.743, 4.932, 12.187], [3.877, 6.528, 9.6], [8.549, 3.193, 10.847], [5.31, 1.259, 6.913], [0.48, 10.253, 5.257], [3.899, 2.269, 9.871], [3.064, 2.584, 8.479], [1.311, 10.338, 9.677], [4.683, 7.55, 12.008], [2.675, 5.5, 9.114], [4.093, 7.82, 10.528], [9.412, 4.234, 11.738], [0.178, 0.15, 20.124], [5.411, 0.028, 18.157], [1.928, 9.254, 21.958], [8.929, 0.11, 18.198], [7.194, 9.317, 18.422], [3.639, 7.921, 19.796], [8.927, 9.254, 21.957], [3.58, 9.299, 18.259], [1.94, 6.757, 19.627], [3.678, 8.927, 23.771], [9.508, 10.328, 15.24], [5.391, 4.261, 14.4], [0.109, 2.666, 19.889], [1.924, 1.281, 21.757], [0.242, 4.138, 18.523], [0.244, 5.375, 20.114], [3.679, 5.36, 20.008], [5.427, 4.002, 21.957], [7.337, 6.606, 15.995], [8.928, 4.005, 21.96], [5.362, 6.681, 19.653], [5.452, 7.991, 18.102], [3.677, 1.234, 23.711], [0.176, 6.487, 23.722], [3.679, 10.366, 22.24], [7.077, 5.362, 20.028], [7.178, 6.485, 23.716], [1.929, 4.005, 21.955], [1.747, 8.093, 18.073], [7.178, 0.165, 20.101], [7.165, 7.884, 19.889], [5.437, 1.436, 19.562], [0.18, 3.676, 23.77], [8.995, 8.138, 18.132], [5.427, 7.781, 23.347], [0.176, 10.368, 22.241], [7.153, 4.214, 18.29], [7.176, 3.676, 23.772], [8.963, 5.308, 18.25], [0.177, 8.929, 23.77], [8.925, 1.282, 21.76], [3.674, 0.186, 20.079], [3.553, 4.05, 18.06], [3.797, 2.661, 19.538], [7.79, 3.879, 16.148], [8.917, 1.483, 19.637], [8.912, 6.785, 19.661], [8.927, 7.782, 23.348], [8.929, 6.533, 21.763], [3.679, 6.485, 23.719], [5.427, 2.53, 23.346], [5.425, 1.28, 21.76], [0.177, 1.235, 23.713], [1.97, 1.5, 19.601], [7.176, 8.927, 23.771], [1.812, 2.885, 18.061], [5.425, 6.528, 21.763], [0.163, 7.901, 20.027], [8.928, 2.53, 23.346], [1.926, 7.782, 23.351], [9.086, 2.862, 17.808], [7.198, 2.681, 19.625], [0.178, 5.12, 22.248], [5.428, 9.252, 21.955], [3.678, 5.119, 22.246], [7.178, 1.234, 23.718], [0.163, 9.313, 18.578], [7.178, 5.117, 22.245], [1.926, 6.533, 21.766], [1.928, 2.53, 23.343], [7.179, 10.368, 22.244], [3.677, 3.676, 23.771], [9.036, 8.009, 15.345], [4.718, 0.798, 13.501], [8.841, 3.021, 16.447], [5.366, 5.387, 17.932], [8.687, 5.745, 14.581], [1.538, 6.874, 14.797], [4.598, 1.283, 14.759], [4.684, 9.948, 13.277], [7.022, 8.924, 16.372], [1.914, 5.374, 18.072], [1.887, 0.08, 18.181], [0.726, 8.68, 14.972], [9.64, 2.428, 15.534], [7.801, 7.918, 15.955], [5.131, 7.321, 16.122], [9.935, 9.055, 15.129], [5.636, 2.806, 17.586], [3.725, 8.624, 16.346], [1.448, 6.376, 12.911], [5.68, 7.738, 14.311], [0.065, 5.703, 15.293], [5.816, 2.61, 15.514]]}, "structure_after_r2SCAN": {"cell_angstrom": [10.5, 10.5, 29.0], "elements": "Si O O O O Si Si O O O Si O Si O O Si Si O Si Si O O O O O O O Si O O Si O O O O O O O Si O Si Si O O Si O Si O O O O Si O O O O Si O O O Si O O Si O O Si O O Si Si Si O O O O Hf O O Hf Hf O O O O O Hf O O O O O Hf O O O Hf O O O O O O Hf O O Hf Hf Hf O O O O O Hf O O Hf Hf Hf O O Hf O O Hf O O O O Hf Hf O O Hf O Hf O Hf Hf O Hf Hf O O B B O Zr Zr O O O O O O O B Zr B O O O O O Zr", "tags": "1111101001001000110101010100110100111100100110101001001000011110010110111121112112111211121211222122111121221212211111122222212121221122221222221111111111111111111111", "positions_angstrom": [[8.947, 1.351, 14.542], [6.86, 9.082, 12.203], [2.592, 8.46, 10.762], [9.452, 9.358, 12.392], [8.606, 4.466, 13.142], [1.683, 9.349, 5.951], [9.216, 6.734, 9.666], [3.358, 4.165, 8.547], [4.925, 0.256, 5.708], [8.472, 7.949, 10.419], [9.61, 0.079, 6.135], [5.833, 0.377, 8.175], [3.754, 4.646, 14.413], [0.012, 7.313, 8.827], [5.95, 8.423, 5.379], [5.747, 9.278, 8.445], [8.031, 1.891, 10.063], [3.443, 6.187, 14.964], [7.364, 8.308, 6.223], [4.823, 1.395, 10.86], [2.105, 6.207, 7.794], [0.406, 3.931, 12.118], [8.967, 1.576, 5.957], [9.52, 1.399, 13.038], [4.511, 8.769, 7.5], [5.287, 8.76, 9.88], [7.072, 8.589, 7.807], [4.584, 9.181, 5.906], [9.145, 0.764, 10.573], [4.886, 1.695, 12.464], [1.116, 0.447, 8.256], [3.487, 3.792, 15.789], [8.209, 4.13, 6.647], [3.106, 8.949, 5.228], [8.364, 7.036, 12.919], [2.864, 4.365, 13.069], [6.446, 1.497, 10.441], [3.742, 0.131, 10.907], [8.014, 2.541, 6.879], [8.266, 6.064, 8.548], [8.272, 8.323, 11.982], [0.682, 6.831, 7.423], [0.907, 7.991, 6.344], [1.141, 0.127, 12.026], [5.476, 8.6, 12.893], [1.533, 2.036, 8.241], [9.986, 0.315, 11.925], [8.243, 2.182, 8.451], [1.923, 5.207, 10.53], [2.145, 10.183, 7.263], [6.48, 2.259, 6.472], [2.236, 10.036, 10.938], [10.131, 0.107, 7.693], [10.202, 5.732, 6.767], [7.361, 1.578, 14.738], [7.892, 6.78, 6.054], [8.597, 5.654, 6.998], [3.987, 2.076, 7.281], [8.492, 9.428, 5.816], [9.55, 5.611, 10.775], [1.646, 4.987, 12.133], [3.895, 6.5, 9.594], [8.494, 3.234, 10.837], [5.31, 1.259, 6.913], [0.48, 10.253, 5.257], [3.888, 2.267, 9.876], [3.064, 2.584, 8.479], [1.302, 10.349, 9.678], [4.641, 7.554, 11.976], [2.675, 5.5, 9.114], [4.078, 7.814, 10.49], [9.348, 4.29, 11.72], [0.047, 0.44, 19.808], [5.25, 0.3, 17.839], [1.774, 9.542, 21.652], [8.763, 0.399, 17.93], [7.039, 9.598, 18.138], [3.47, 8.21, 19.471], [8.773, 9.542, 21.651], [3.433, 9.544, 17.907], [1.775, 7.051, 19.319], [3.525, 9.215, 23.465], [9.519, 10.471, 15.189], [5.334, 4.341, 14.202], [-0.033, 2.961, 19.608], [1.77, 1.569, 21.451], [0.1, 4.42, 18.234], [0.119, 5.673, 19.807], [3.526, 5.649, 19.707], [5.273, 4.29, 21.651], [7.27, 6.814, 15.97], [8.774, 4.294, 21.654], [5.208, 6.96, 19.366], [5.326, 8.276, 17.846], [3.523, 1.523, 23.405], [0.022, 6.775, 23.415], [3.525, 10.654, 21.934], [6.904, 5.652, 19.72], [7.024, 6.774, 23.41], [1.775, 4.293, 21.649], [1.561, 8.356, 17.753], [7.008, 0.453, 19.799], [7.032, 8.173, 19.61], [5.302, 1.709, 19.252], [0.026, 3.964, 23.464], [8.849, 8.412, 17.829], [5.273, 8.069, 23.041], [0.023, 10.656, 21.935], [7.028, 4.476, 18.028], [7.022, 3.964, 23.466], [8.828, 5.568, 17.993], [0.023, 9.217, 23.464], [8.771, 1.57, 21.454], [3.527, 0.47, 19.773], [3.385, 4.32, 17.783], [3.661, 2.938, 19.229], [7.719, 4.109, 15.866], [8.772, 1.779, 19.358], [8.77, 7.08, 19.361], [8.773, 8.07, 23.041], [8.775, 6.821, 21.457], [3.525, 6.773, 23.413], [5.273, 2.818, 23.04], [5.271, 1.569, 21.454], [0.023, 1.523, 23.407], [1.827, 1.758, 19.292], [7.022, 9.215, 23.465], [1.66, 3.162, 17.784], [5.271, 6.817, 21.457], [0.01, 8.208, 19.722], [8.774, 2.818, 23.04], [1.773, 8.071, 23.044], [8.907, 3.127, 17.583], [7.068, 2.984, 19.404], [0.024, 5.408, 21.942], [5.274, 9.54, 21.648], [3.524, 5.407, 21.939], [7.024, 1.522, 23.411], [0.009, 9.61, 18.256], [7.024, 5.405, 21.939], [1.772, 6.821, 21.46], [1.774, 2.818, 23.036], [7.025, 10.656, 21.937], [3.523, 3.964, 23.464], [8.928, 8.172, 15.134], [4.681, 0.778, 13.489], [8.739, 3.24, 16.21], [5.188, 5.673, 17.599], [8.579, 5.896, 14.508], [1.461, 6.977, 14.798], [4.544, 1.293, 14.735], [4.643, 9.928, 13.284], [6.927, 9.164, 16.114], [1.778, 5.663, 17.745], [1.76, 0.352, 17.858], [0.657, 8.785, 14.808], [9.594, 2.602, 15.389], [7.719, 8.126, 15.813], [5.043, 7.396, 15.956], [9.873, 9.181, 14.956], [5.606, 3.03, 17.351], [3.557, 8.662, 16.081], [1.33, 6.394, 12.923], [5.743, 7.709, 14.177], [-0.055, 5.846, 15.302], [5.764, 2.705, 15.314]]}, "run_times": ["melt and quench of 2 cells with the learned potential PET-MAD, 64 runs (166 atoms): 2,030 to 6,661 s each on 4 vCPUs (AMD EPYC, Intel Xeon).", "r²SCAN relaxation, 127 runs (166 atoms): 93 to 760 s each on 16 vCPUs (AMD EPYC, Intel Xeon).", "HSE06 single point, 4 runs (166 atoms): 392 to 608 s each on 16 vCPUs (AMD EPYC)."]}